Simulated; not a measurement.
{"formula": "YAg7Zn5", "space_group": "Imm2", "property": "electric field gradients and quadrupole couplings", "method": {"name": "r²SCAN", "program": "dft", "known_error": "In our tests on 74 crystals, 83 quadrupole couplings of various elements lay typically 10% from the measured ones, and within 25% four times in five, though small ones can be far off."}, "notes": ["The gradients are for atoms at rest. Vzz is the tensor's principal value of largest size. A coupling is the size of eQVzz/h, for the isotope's tabulated quadrupole moment Q (Stone, IAEA, INDC(NDS)-0833, 2021). A site's number counts its element's sites in the structure's order."], "caution": "Some of these results are doubtful; see the notes after them.", "structure": {"cell": {"a": 5.13, "b": 9.223, "c": 9.281}, "sites": [["Y", "2a", 0, 0, 0], ["Ag", "2a", 0, 0, 0.3459], ["Ag", "2a", 0, 0, 0.6491], ["Ag", "2b", 0, 0.5, 0.2836], ["Ag", "4d", 0, 0.2929, 0.5074], ["Ag", "4d", 0, 0.3484, 0.0023], ["Zn", "2b", 0, 0.5, 0.7254], ["Zn", "8e", 0.2496, 0.252, 0.7552]], "relaxed_in": "r²SCAN", "starting_structure": "a calculated one from the Alexandria database"}, "values": {"sites": {"Y": {"Vzz_1e21_V_per_m2": -1.34, "asymmetry": 0.45}, "Ag1": {"Vzz_1e21_V_per_m2": -1.79, "asymmetry": 0.71}, "Ag2": {"Vzz_1e21_V_per_m2": 2.25, "asymmetry": 0.63}, "Ag3": {"Vzz_1e21_V_per_m2": -4.15, "asymmetry": 0.59}, "Ag4": {"Vzz_1e21_V_per_m2": -4.8, "asymmetry": 0.02}, "Ag5": {"Vzz_1e21_V_per_m2": -2.14, "asymmetry": 0.34}, "Zn1": {"Vzz_1e21_V_per_m2": -1.73, "asymmetry": 0.21, "Vzz_axis": "along b", "isotope": "67Zn", "quadrupole_coupling_size_MHz": 5.11, "highest_NQR_line_MHz": 1.52}, "Zn2": {"Vzz_1e21_V_per_m2": -1.17, "asymmetry": 0.78, "Vzz_axis": "at 50° to its shortest bond (to Zn)", "isotope": "67Zn", "quadrupole_coupling_size_MHz": 3.44, "highest_NQR_line_MHz": 0.945}}}, "ground_state": {"method": "r²SCAN", "program": "dft", "energy_above_hull_meV_per_atom": 4, "magnetic_order": "none"}, "notes_on_the_results": {"notes": ["At Zn2, a coarser mesh of k-points changes the gradient by 9%.", "At Y, Ag1, Ag2, Ag3, Ag4 and Ag5, a coarser mesh of k-points may change the gradient by up to a quarter, or by 0.04 × 10²¹ V/m² where it is small."]}, "run_times": {"this_property": ["r²SCAN single point with electric field gradients, 2 runs (13 atoms): 18 s (384 k-points) and 47 s (1,029 k-points) on 16 vCPUs (AMD EPYC)."]}}